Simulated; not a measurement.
{"formula": "BiIn2UO8", "space_group": "Cmmm", "property": "relaxed structure and formation energy", "method": {"name": "r²SCAN", "program": "dft", "known_error": "On compounds of Pa to Cm in our tests, with or without rVV10, it missed over 50 measured formation enthalpies by 0.07 to 0.08 eV per atom and 147 volumes by 2.2% on average. Its competing phases and elements may have used any of our builds. Put on one zero, their energies agreed within 0.13 meV per atom in nine of ten, but about one magnetic run in fifty ended in another state."}, "notes": ["A learned potential took the relaxation's first steps, and DFT finished it. No distortion of lower symmetry was looked for, except any that an order of spins or orbitals brings, so the crystal may be unstable against one.", "The values with spin–orbit coupling rest on a further run, with no atom moved. All the others leave it out. With Pa to Cm we haven't tested the coupling's effect on the formation energy against measurement, and it can differ much between functionals and between programs.", "The hull is built from a list of measured and predicted phases of these elements, in the same method. Most of those were relaxed by a learned potential and then loosely by DFT, which in a few left the potential's cell as it was.", "In our tests the cohesive energies of Th to Cm missed by up to 1 eV per atom.", "Without spin–orbit coupling, which lowers free atoms of Tl, Pb, Bi and Po, the cohesive energy is too high.", "The states at the Fermi level are averaged over about 0.1 eV.", "A label such as O1 counts that element's sites, in the structure's order.", "Our list of phases has no other structure of this formula, so none was compared.", "Uranium has no stable isotope, so this crystal is radioactive."], "caution": "Some of these results are doubtful; see the notes after them.", "values": {"formation_energy_eV_per_atom": -2.085, "energy_above_hull_meV_per_atom": 63, "cohesive_energy_eV_per_atom": 5.02, "band_gap_eV": 0.0, "states_at_fermi_level_per_eV_per_atom": 0.1, "unenhanced_sommerfeld_coefficient_mJ_per_K2_per_mol_of_atoms": 0.23, "density_g_per_cm3": 7.99, "volume_Å3_per_atom": 13.93, "magnetic_order": "none", "formation_energy_with_spin_orbit_eV_per_atom": -2.064, "band_gap_with_spin_orbit_eV": 0.0, "states_at_fermi_level_with_spin_orbit_per_eV_per_atom": 0.1, "dimensions_of_bonding": 3, "is_polar": false, "nearest_neighbours_Å": {"U–O": 2.07, "Bi–O": 2.16, "In–O": 2.16}, "neighbours": {"Bi": "6 O (2 at 2.16 and 4 at 2.29 Å) [BiO₆ octahedron, angles 73 to 107°]", "In": "6 O (4 at 2.16 and 2 at 2.20 Å) [InO₆ octahedron, angles 74 to 104°]", "U": "6 O (2 at 2.07 and 4 at 2.10 Å) [UO₆ octahedron, angles 81 to 99°]", "O1": "1 Bi at 2.16 Å and 2 In at 2.16 Å", "O2": "1 U at 2.07 Å and 2 In at 2.20 Å", "O3": "1 U at 2.10 Å, 1 In at 2.16 Å and 1 Bi at 2.29 Å"}, "shortest_distances_of_other_pairs_Å": {"In–In": 3.43, "Bi–U": 3.44, "In–U": 3.85, "Bi–In": 3.86}, "lowest_mixture_of_other_formulas": [{"formula": "In2O3", "space_group": "Ia-3", "share_of_atoms": 0.417, "formation_energy_eV_per_atom": -1.851, "structure_is_from": "the Materials Project"}, {"formula": "Bi2UO6", "space_group": "Pca2_1", "share_of_atoms": 0.375, "formation_energy_eV_per_atom": -2.228, "structure_is_by_analogy": true}, {"formula": "UO3", "space_group": "I4/mmm", "share_of_atoms": 0.167, "formation_energy_eV_per_atom": -3.24, "structure_is_from": "our own calculations"}, {"formula": "O2", "space_group": "C2/m", "share_of_atoms": 0.042, "formation_energy_eV_per_atom": -0.028, "structure_is_from": "the Materials Project"}], "energy_above_that_mixture_meV_per_atom": 63}, "structure": {"cell": {"a": 6.893, "b": 7.041, "c": 6.887}, "sites": [["Bi", "2a", 0, 0, 0], ["In", "4l", 0, 0.5, 0.2507], ["U", "2d", 0, 0, 0.5], ["O", "4g", 0.3127, 0, 0], ["O", "4h", 0.3003, 0, 0.5], ["O", "8n", 0, 0.193, 0.2675]], "relaxed_in": "r²SCAN", "before_relaxation": {"source": "a calculated one from the Alexandria database", "space_group": "Cmmm", "cell": {"a": 6.996, "b": 7.16, "c": 6.921}, "sites": [["Bi", "2a", 0, 0, 0], ["In", "4l", 0, 0.5, 0.2519], ["U", "2d", 0, 0, 0.5], ["O", "4g", 0.3136, 0, 0], ["O", "4h", 0.2994, 0, 0.5], ["O", "8n", 0, 0.192, 0.2695]]}}, "notes_on_the_results": {"notes": ["Through its 6 O, Bi shares edges with 2 U, and corners with 8 In. Through its 6 O, In shares edges with 2 In, and corners with 4 Bi and 4 U. Through its 6 O, U shares edges with 2 Bi, and corners with 8 In.", "The formation energy is relative to rhombohedral Bi, tetragonal In, α-U and O₂ molecules.", "No moments survive from a start with parallel spins.", "Its Fermi level lies about 0.7 eV above a gap of about 0.4 eV, with 1 electron between them for every 12 atoms, and about 0.6 eV below a gap of about 0.5 eV, with 1 hole between them for every 12 atoms.", "By the formula's charges, its Bi has a partly filled s shell, so in the real crystal those ions may split into two valences and open a gap. In our tests BaBiO₃, SrBiO₃ and BiO₂ were metals with one Bi site, but had gaps in lower forms with two."]}, "run_times": {"relaxation_and_ground_state": ["The learned potential PET-OMat, first guess at the structure, which DFT may not use (12 atoms): 9 s on 4 vCPUs (AMD EPYC).", "r²SCAN single point, 4 runs (12 atoms): from 4 s (108 k-points, light settings) to 20 s (72 k-points, spin-polarised) on 4 vCPUs, summing to 41 s.", "r²SCAN relaxation (12 atoms, 216 k-points, 7 steps): 19 s on 16 vCPUs (AMD EPYC).", "r²SCAN single point with band energies (12 atoms, 256 k-points, bands at 214 k-points): 13 s on 16 vCPUs (Intel Xeon).", "r²SCAN single point with density of states (12 atoms, 108 k-points, 864-point k-mesh for the density of states): 7 s on 16 vCPUs (AMD EPYC).", "r²SCAN+SOC single point with density of states (12 atoms, 108 k-points, 864-point k-mesh for the density of states): 13 s on 16 vCPUs (AMD EPYC).", "Together these used 17 vCPU-minutes."]}}